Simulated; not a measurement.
{"material": "amorphous Tm₀.₇Sr₀.₃O₁.₃₅ on GaN", "family": "amorphous insulators on GaN and silicon carbide", "design": {"channel": "GaN", "host": "Tm", "guest": "Sr", "share": 0.3, "nitrogen": 0}, "what": "one periodic stack of amorphous Tm₀.₇Sr₀.₃O₁.₃₅ and GaN(0001), with two interfaces", "formula": "Ga120Sr13Tm30H18N120O67", "method": "Quenched from the melt with the learned potential PET-MAD, and partly relaxed in r²SCAN (our DFT code) with the channel's inner planes held. The barriers use this stack's line-up, HSE06 edges for the channel, and dielectric-dependent PBE0 edges for the vibrating glass. The channel is two mirrored halves, whose backs are capped with hydrogen and face each other across a gap.", "check_against_measurements": {"summary": "Barriers for holes were compared with 18 photoemission values from three groups, mostly of simple oxides on GaN. A change of insulator within one group's values was 0.63 eV off, against 1.03 eV for predicting no change, but among the metal oxides alone it was hardly better than predicting no change. Barriers for electrons failed the same check (1.6 eV off, no better than no change), and oxynitrides, the interface's own dipole and the other properties are unchecked.", "properties": {"barrier for holes": {"bar": "missed, with an error in a change of 0.63 eV, where 0.5 was allowed and predicting no change gives 1.03", "least_change_taken_as_resolved": "0.65 eV"}}, "failed": {"barrier for electrons": "an error in a change of 1.63 eV, against a bar of 0.50 and 1.60 for predicting no change"}}, "caveats": ["The learned potential treated Tm as Lu. DFT has Tm with its 4f shell in the core, so the edges leave out any 4f levels.", "The hybrid's gaps of these glasses can miss those of real films by about 2 eV either way. Silica's is 9.9 eV against a measured 8.9 (Afanas'ev and Stesmans, 2000), and MgO's barriers on GaN are 2.3 eV for holes and 0.1 for electrons, against a measured 1.2 and 2.8 (Supardan and colleagues, 2019)."], "caution": "Some of these results are doubtful; see the notes after them.", "quench_ps": 14.1, "barriers_ev": {"electrons": 1.732, "holes": 0.404}, "r2scan_gap_at_one_k_point_ev": 1.932, "largest_force_left_ev_angstrom": 0.092, "structure_from_learned_potential": {"lattice_angstrom": [[9.567, 5.524, 0.0], [-9.567, 5.524, 0.0], [0.0, 0.0, 47.522]], "sites_fractional": [["Ga", 0.9945, 0.5052, 0.5925], ["Ga", 0.1683, 0.8389, 0.5896], ["Ga", 0.9985, 0.0015, 0.5824], ["Ga", 0.1618, 0.342, 0.5927], ["Ga", 0.3304, 0.6701, 0.5904], ["Ga", 0.3299, 0.1729, 0.5908], ["Ga", 0.4974, 0.5066, 0.5909], ["Ga", 0.6657, 0.8367, 0.5904], ["Ga", 0.4983, 0.0083, 0.5905], ["Ga", 0.6641, 0.333, 0.5898], ["Ga", 0.8268, 0.6673, 0.5892], ["Ga", 0.8341, 0.168, 0.5931], ["N", 0.1632, 0.6693, 0.5773], ["N", 0.3316, 0.0076, 0.5765], ["N", 0.163, 0.174, 0.5776], ["N", 0.3297, 0.5026, 0.5774], ["N", 0.4984, 0.8382, 0.5777], ["N", 0.497, 0.3379, 0.5773], ["N", 0.6623, 0.6706, 0.5762], ["N", 0.8317, 0.0024, 0.5766], ["N", 0.6691, 0.1677, 0.5771], ["N", 0.8298, 0.5019, 0.5768], ["N", 0.9988, 0.8344, 0.5759], ["N", 0.9955, 0.3379, 0.5782], ["Ga", 0.1659, 0.6661, 0.536], ["Ga", 0.3336, 0.0012, 0.5356], ["Ga", 0.1687, 0.1701, 0.5353], ["Ga", 0.333, 0.5003, 0.5361], ["Ga", 0.4994, 0.8338, 0.5362], ["Ga", 0.5001, 0.3344, 0.536], ["Ga", 0.6656, 0.6668, 0.5355], ["Ga", 0.8309, 0.0005, 0.535], ["Ga", 0.6673, 0.1666, 0.5361], ["Ga", 0.8334, 0.4996, 0.5359], ["Ga", 1.0, 0.8316, 0.5346], ["Ga", 0.9992, 0.334, 0.5368], ["N", 0.0, 0.5, 0.5223], ["N", 0.1667, 0.8333, 0.5223], ["N", 0.0, 0.0, 0.5223], ["N", 0.1667, 0.3333, 0.5223], ["N", 0.3333, 0.6667, 0.5223], ["N", 0.3333, 0.1667, 0.5223], ["N", 0.5, 0.5, 0.5223], ["N", 0.6667, 0.8333, 0.5223], ["N", 0.5, 0.0, 0.5223], ["N", 0.6667, 0.3333, 0.5223], ["N", 0.8333, 0.6667, 0.5223], ["N", 0.8333, 0.1667, 0.5223], ["Ga", 0.0, 0.5, 0.4811], ["Ga", 0.1667, 0.8333, 0.4811], ["Ga", 0.0, 0.0, 0.4811], ["Ga", 0.1667, 0.3333, 0.4811], ["Ga", 0.3333, 0.6667, 0.4811], ["Ga", 0.3333, 0.1667, 0.4811], ["Ga", 0.5, 0.5, 0.4811], ["Ga", 0.6667, 0.8333, 0.4811], ["Ga", 0.5, 0.0, 0.4811], ["Ga", 0.6667, 0.3333, 0.4811], ["Ga", 0.8333, 0.6667, 0.4811], ["Ga", 0.8333, 0.1667, 0.4811], ["N", 0.1667, 0.6667, 0.4676], ["N", 0.3333, 1.0, 0.4676], ["N", 0.1667, 0.1667, 0.4676], ["N", 0.3333, 0.5, 0.4676], ["N", 0.5, 0.8333, 0.4676], ["N", 0.5, 0.3333, 0.4676], ["N", 0.6667, 0.6667, 0.4676], ["N", 0.8333, 1.0, 0.4676], ["N", 0.6667, 0.1667, 0.4676], ["N", 0.8333, 0.5, 0.4676], ["N", 0.0, 0.8333, 0.4676], ["N", 1.0, 0.3333, 0.4676], ["Ga", 0.1667, 0.6667, 0.4265], ["Ga", 0.3333, 1.0, 0.4265], ["Ga", 0.1667, 0.1667, 0.4265], ["Ga", 0.3333, 0.5, 0.4265], ["Ga", 0.5, 0.8333, 0.4265], ["Ga", 0.5, 0.3333, 0.4265], ["Ga", 0.6667, 0.6667, 0.4265], ["Ga", 0.8333, 1.0, 0.4265], ["Ga", 0.6667, 0.1667, 0.4265], ["Ga", 0.8333, 0.5, 0.4265], ["Ga", 0.0, 0.8333, 0.4265], ["Ga", 1.0, 0.3333, 0.4265], ["N", 0.0, 0.5, 0.413], ["N", 0.1667, 0.8333, 0.413], ["N", 0.0, 0.0, 0.413], ["N", 0.1667, 0.3333, 0.413], ["N", 0.3333, 0.6667, 0.413], ["N", 0.3333, 0.1667, 0.413], ["N", 0.5, 0.5, 0.413], ["N", 0.6667, 0.8333, 0.413], ["N", 0.5, 0.0, 0.413], ["N", 0.6667, 0.3333, 0.413], ["N", 0.8333, 0.6667, 0.413], ["N", 0.8333, 0.1667, 0.413], ["Ga", 0.0, 0.5, 0.3718], ["Ga", 0.1667, 0.8333, 0.3718], ["Ga", 0.0, 0.0, 0.3718], ["Ga", 0.1667, 0.3333, 0.3718], ["Ga", 0.3333, 0.6667, 0.3718], ["Ga", 0.3333, 0.1667, 0.3718], ["Ga", 0.5, 0.5, 0.3718], ["Ga", 0.6667, 0.8333, 0.3718], ["Ga", 0.5, 0.0, 0.3718], ["Ga", 0.6667, 0.3333, 0.3718], ["Ga", 0.8333, 0.6667, 0.3718], ["Ga", 0.8333, 0.1667, 0.3718], ["N", 0.1667, 0.6667, 0.3583], ["N", 0.3333, 1.0, 0.3583], ["N", 0.1667, 0.1667, 0.3583], ["N", 0.3333, 0.5, 0.3583], ["N", 0.5, 0.8333, 0.3583], ["N", 0.5, 0.3333, 0.3583], ["N", 0.6667, 0.6667, 0.3583], ["N", 0.8333, 1.0, 0.3583], ["N", 0.6667, 0.1667, 0.3583], ["N", 0.8333, 0.5, 0.3583], ["N", 0.0, 0.8333, 0.3583], ["N", 1.0, 0.3333, 0.3583], ["H", 0.3333, 1.0, 0.3369], ["H", 0.1667, 0.1667, 0.3369], ["H", 0.3333, 0.5, 0.3369], ["H", 0.5, 0.8333, 0.3369], ["H", 0.6667, 0.6667, 0.3369], ["H", 0.6667, 0.1667, 0.3369], ["H", 0.8333, 0.5, 0.3369], ["H", 0.0, 0.8333, 0.3369], ["H", 1.0, 0.3333, 0.3369], ["Ga", 0.9952, 0.492, 0.0001], ["Ga", 0.1796, 0.8323, 0.9979], ["Ga", 0.0074, 0.9938, 0.9994], ["Ga", 0.1652, 0.3283, 0.9989], ["Ga", 0.3304, 0.6603, 0.9996], ["Ga", 0.334, 0.1665, 0.9976], ["Ga", 0.5026, 0.4993, 0.0065], ["Ga", 0.6624, 0.8376, 0.9974], ["Ga", 0.5031, 0.0093, 0.0007], ["Ga", 0.6708, 0.3343, 0.998], ["Ga", 0.8394, 0.6666, 0.9981], ["Ga", 0.8369, 0.1649, 0.0127], ["N", 0.1639, 0.6579, 0.0132], ["N", 0.336, 0.0049, 0.0138], ["N", 0.1673, 0.1654, 0.0132], ["N", 0.3326, 0.4948, 0.0136], ["N", 0.4962, 0.8334, 0.0127], ["N", 0.5034, 0.3321, 0.013], ["N", 0.6697, 0.6717, 0.0116], ["N", 0.8357, 0.9945, 0.0132], ["N", 0.6716, 0.1713, 0.0153], ["N", 0.8329, 0.4995, 0.0135], ["N", 0.0072, 0.8281, 0.0128], ["N", 0.0049, 0.3327, 0.0154], ["Ga", 0.1663, 0.6665, 0.0542], ["Ga", 0.3325, 0.0003, 0.0544], ["Ga", 0.1672, 0.1666, 0.054], ["Ga", 0.3318, 0.4996, 0.0552], ["Ga", 0.4992, 0.8333, 0.054], ["Ga", 0.4999, 0.3308, 0.0548], ["Ga", 0.6692, 0.6689, 0.0545], ["Ga", 0.8339, 0.9951, 0.0556], ["Ga", 0.6637, 0.1674, 0.0563], ["Ga", 0.8332, 0.5, 0.0542], ["Ga", 0.0018, 0.832, 0.0539], ["Ga", 0.0044, 0.3374, 0.0564], ["N", 0.0, 0.5, 0.0681], ["N", 0.1667, 0.8333, 0.0681], ["N", 0.0, 0.0, 0.0681], ["N", 0.1667, 0.3333, 0.0681], ["N", 0.3333, 0.6667, 0.0681], ["N", 0.3333, 0.1667, 0.0681], ["N", 0.5, 0.5, 0.0681], ["N", 0.6667, 0.8333, 0.0681], ["N", 0.5, 0.0, 0.0681], ["N", 0.6667, 0.3333, 0.0681], ["N", 0.8333, 0.6667, 0.0681], ["N", 0.8333, 0.1667, 0.0681], ["Ga", 0.0, 0.5, 0.1093], ["Ga", 0.1667, 0.8333, 0.1093], ["Ga", 0.0, 0.0, 0.1093], ["Ga", 0.1667, 0.3333, 0.1093], ["Ga", 0.3333, 0.6667, 0.1093], ["Ga", 0.3333, 0.1667, 0.1093], ["Ga", 0.5, 0.5, 0.1093], ["Ga", 0.6667, 0.8333, 0.1093], ["Ga", 0.5, 0.0, 0.1093], ["Ga", 0.6667, 0.3333, 0.1093], ["Ga", 0.8333, 0.6667, 0.1093], ["Ga", 0.8333, 0.1667, 0.1093], ["N", 0.1667, 0.6667, 0.1228], ["N", 0.3333, 1.0, 0.1228], ["N", 0.1667, 0.1667, 0.1228], ["N", 0.3333, 0.5, 0.1228], ["N", 0.5, 0.8333, 0.1228], ["N", 0.5, 0.3333, 0.1228], ["N", 0.6667, 0.6667, 0.1228], ["N", 0.8333, 1.0, 0.1228], ["N", 0.6667, 0.1667, 0.1228], ["N", 0.8333, 0.5, 0.1228], ["N", 0.0, 0.8333, 0.1228], ["N", 1.0, 0.3333, 0.1228], ["Ga", 0.1667, 0.6667, 0.164], ["Ga", 0.3333, 1.0, 0.164], ["Ga", 0.1667, 0.1667, 0.164], ["Ga", 0.3333, 0.5, 0.164], ["Ga", 0.5, 0.8333, 0.164], ["Ga", 0.5, 0.3333, 0.164], ["Ga", 0.6667, 0.6667, 0.164], ["Ga", 0.8333, 1.0, 0.164], ["Ga", 0.6667, 0.1667, 0.164], ["Ga", 0.8333, 0.5, 0.164], ["Ga", 0.0, 0.8333, 0.164], ["Ga", 1.0, 0.3333, 0.164], ["N", 0.0, 0.5, 0.1774], ["N", 0.1667, 0.8333, 0.1774], ["N", 0.0, 0.0, 0.1774], ["N", 0.1667, 0.3333, 0.1774], ["N", 0.3333, 0.6667, 0.1774], ["N", 0.3333, 0.1667, 0.1774], ["N", 0.5, 0.5, 0.1774], ["N", 0.6667, 0.8333, 0.1774], ["N", 0.5, 0.0, 0.1774], ["N", 0.6667, 0.3333, 0.1774], ["N", 0.8333, 0.6667, 0.1774], ["N", 0.8333, 0.1667, 0.1774], ["Ga", 0.0, 0.5, 0.2186], ["Ga", 0.1667, 0.8333, 0.2186], ["Ga", 0.0, 0.0, 0.2186], ["Ga", 0.1667, 0.3333, 0.2186], ["Ga", 0.3333, 0.6667, 0.2186], ["Ga", 0.3333, 0.1667, 0.2186], ["Ga", 0.5, 0.5, 0.2186], ["Ga", 0.6667, 0.8333, 0.2186], ["Ga", 0.5, 0.0, 0.2186], ["Ga", 0.6667, 0.3333, 0.2186], ["Ga", 0.8333, 0.6667, 0.2186], ["Ga", 0.8333, 0.1667, 0.2186], ["N", 0.1667, 0.6667, 0.2321], ["N", 0.3333, 1.0, 0.2321], ["N", 0.1667, 0.1667, 0.2321], ["N", 0.3333, 0.5, 0.2321], ["N", 0.5, 0.8333, 0.2321], ["N", 0.5, 0.3333, 0.2321], ["N", 0.6667, 0.6667, 0.2321], ["N", 0.8333, 1.0, 0.2321], ["N", 0.6667, 0.1667, 0.2321], ["N", 0.8333, 0.5, 0.2321], ["N", 0.0, 0.8333, 0.2321], ["N", 1.0, 0.3333, 0.2321], ["H", 0.3333, 1.0, 0.2535], ["H", 0.1667, 0.1667, 0.2535], ["H", 0.3333, 0.5, 0.2535], ["H", 0.5, 0.8333, 0.2535], ["H", 0.6667, 0.6667, 0.2535], ["H", 0.6667, 0.1667, 0.2535], ["H", 0.8333, 0.5, 0.2535], ["H", 0.0, 0.8333, 0.2535], ["H", 1.0, 0.3333, 0.2535], ["Tm", 0.7318, 0.9192, 0.7653], ["Tm", 0.7146, 0.8237, 0.8308], ["O", 0.6863, 0.507, 0.6759], ["O", 0.0479, 0.6028, 0.9154], ["O", 0.1764, 0.8177, 0.87], ["O", 0.9685, 0.1467, 0.7663], ["O", 0.2275, 0.1213, 0.9004], ["O", 0.329, 0.6768, 0.6297], ["Tm", 0.6739, 0.6799, 0.6572], ["O", 0.0097, 0.7844, 0.734], ["O", 0.6719, 0.0737, 0.7463], ["Sr", 0.1325, 0.248, 0.8715], ["O", 0.3137, 0.3727, 0.7562], ["Tm", 0.9942, 0.7322, 0.6539], ["O", 0.31, 0.6791, 0.8494], ["O", 0.1333, 0.9673, 0.7895], ["Tm", 0.4031, 0.9015, 0.8613], ["O", 0.7199, 0.089, 0.6874], ["O", 0.805, 0.2805, 0.8014], ["Tm", 0.7132, 0.2964, 0.7597], ["O", 0.1413, 0.3236, 0.9604], ["Tm", 0.5936, 0.099, 0.8126], ["Tm", 0.9451, 0.5068, 0.8074], ["Tm", 0.9491, 0.7631, 0.7794], ["O", 0.9234, 0.4797, 0.8531], ["O", 0.3376, 0.8478, 0.7438], ["O", 0.591, 0.8808, 0.858], ["Sr", 0.5793, 0.5377, 0.7793], ["O", 0.8269, 0.6867, 0.6268], ["O", 0.6031, 0.385, 0.7382], ["Sr", 0.8007, 0.1569, 0.9485], ["O", 0.2488, 0.8327, 0.963], ["O", 0.2075, 0.4347, 0.6889], ["O", 0.8376, 0.659, 0.9595], ["O", 0.8935, 0.2101, 0.8579], ["O", 0.7117, 0.1382, 0.9051], ["O", 0.1397, 0.2221, 0.8191], ["O", 0.7399, 0.7766, 0.8843], ["Tm", 0.7556, 0.2836, 0.8726], ["Tm", 0.3975, 0.2906, 0.7262], ["Sr", 0.3557, 0.7025, 0.7981], ["O", 0.9553, 0.705, 0.8212], ["O", 0.6474, 0.3097, 0.6278], ["Tm", 0.4894, 0.8474, 0.6499], ["O", 0.7765, 0.7826, 0.7878], ["Sr", 0.157, 0.47, 0.7401], ["O", 0.8887, 0.3595, 0.7284], ["O", 0.6709, 0.8483, 0.6294], ["O", 0.0067, 0.1291, 0.6876], ["O", 0.5617, 0.1424, 0.8534], ["Sr", 0.7783, 0.5981, 0.8611], ["Tm", 0.1472, 0.1558, 0.938], ["O", 0.1237, 0.552, 0.7853], ["Tm", 0.0016, 0.948, 0.7097], ["Tm", 0.4457, 0.8508, 0.9462], ["O", 0.2499, 0.0925, 0.7405], ["Sr", 0.4998, 0.1889, 0.9254], ["O", 0.8213, 0.5302, 0.7743], ["Tm", 0.5359, 0.8895, 0.7184], ["O", 0.158, 0.3638, 0.6312], ["O", 0.7092, 0.9879, 0.8062], ["Tm", 0.192, 0.2667, 0.6659], ["O", 0.3389, 0.6363, 0.9611], ["O", 0.8763, 0.8315, 0.6744], ["Sr", 0.8325, 0.5485, 0.7171], ["O", 0.5071, 0.5195, 0.63], ["Tm", 0.8634, 0.157, 0.7221], ["O", 0.4793, 0.0097, 0.6291], ["Tm", 0.9218, 0.1641, 0.8154], ["O", 0.5329, 0.7566, 0.7549], ["O", 0.9911, 0.5226, 0.6316], ["O", 0.5435, 0.0491, 0.9635], ["Tm", 0.5209, 0.361, 0.6501], ["O", 0.385, 0.8893, 0.6842], ["Sr", 0.8061, 0.309, 0.6587], ["O", 0.9098, 0.9883, 0.8445], ["O", 0.0684, 0.6293, 0.6858], ["O", 0.5128, 0.1767, 0.7811], ["O", 0.3982, 0.8917, 0.907], ["O", 0.5899, 0.7945, 0.6822], ["Tm", 0.7908, 0.0146, 0.8815], ["O", 0.2089, 0.4758, 0.8959], ["Tm", 0.1211, 0.602, 0.8729], ["Tm", 0.8417, 0.5004, 0.9366], ["O", 0.3835, 0.9254, 0.8117], ["O", 0.147, 0.9259, 0.6819], ["O", 0.8475, 0.1502, 0.6312], ["O", 0.3169, 0.1846, 0.6297], ["O", 0.1656, 0.8574, 0.6281], ["Tm", 0.1963, 0.8111, 0.7104], ["O", 0.5768, 0.6006, 0.8316], ["O", 0.3318, 0.1831, 0.9599], ["O", 0.8169, 0.9388, 0.7249], ["O", 0.9684, 0.4406, 0.9626], ["O", 0.714, 0.4194, 0.8995], ["Tm", 0.1572, 0.5048, 0.9377], ["O", 0.6805, 0.3336, 0.9601], ["O", 0.9426, 0.0879, 0.915], ["O", 0.0192, 0.9771, 0.9615], ["Sr", 0.167, 0.869, 0.9187], ["Tm", 0.1657, 0.1768, 0.777], ["Tm", 0.3245, 0.9909, 0.7721], ["O", 0.6561, 0.8693, 0.9594], ["Sr", 0.8152, 0.8309, 0.9331], ["O", 0.367, 0.2478, 0.6824], ["Tm", 0.3196, 0.0194, 0.6539], ["Sr", 0.1087, 0.9463, 0.8399], ["Tm", 0.8119, 0.9975, 0.6631], ["Tm", 0.1657, 0.5392, 0.6556], ["Sr", 0.4658, 0.6315, 0.8743]]}, "structure_after_r2scan": {"lattice_angstrom": [[9.567, 5.524, 0.0], [-9.567, 5.524, 0.0], [0.0, 0.0, 47.522]], "sites_fractional": [["Ga", 0.9961, 0.5026, 0.5925], ["Ga", 0.1673, 0.8364, 0.5898], ["Ga", 0.9985, 0.9997, 0.5827], ["Ga", 0.162, 0.3386, 0.5924], ["Ga", 0.3297, 0.6666, 0.59], ["Ga", 0.3294, 0.1692, 0.5905], ["Ga", 0.498, 0.5037, 0.5911], ["Ga", 0.6671, 0.8339, 0.59], ["Ga", 0.4982, 0.0069, 0.5905], ["Ga", 0.6677, 0.3319, 0.5903], ["Ga", 0.8266, 0.6643, 0.5897], ["Ga", 0.8342, 0.1656, 0.5934], ["N", 0.1638, 0.6678, 0.5771], ["N", 0.3311, 0.0044, 0.5763], ["N", 0.1633, 0.1716, 0.5771], ["N", 0.3303, 0.4999, 0.5772], ["N", 0.4986, 0.8362, 0.5777], ["N", 0.4989, 0.3352, 0.5775], ["N", 0.6628, 0.6675, 0.5761], ["N", 0.8321, 0.0009, 0.5764], ["N", 0.6693, 0.1657, 0.5771], ["N", 0.8317, 0.5006, 0.5767], ["N", 0.9977, 0.8322, 0.5761], ["N", 0.9958, 0.3351, 0.578], ["Ga", 0.1658, 0.6659, 0.5362], ["Ga", 0.3335, 0.0007, 0.5357], ["Ga", 0.1684, 0.1698, 0.5354], ["Ga", 0.3332, 0.4999, 0.5363], ["Ga", 0.4995, 0.8338, 0.5364], ["Ga", 0.5006, 0.3342, 0.5364], ["Ga", 0.6658, 0.6664, 0.5357], ["Ga", 0.8311, 0.0006, 0.5352], ["Ga", 0.6675, 0.1665, 0.5363], ["Ga", 0.8336, 0.4996, 0.5361], ["Ga", 0.9998, 0.8313, 0.5349], ["Ga", 0.999, 0.3337, 0.537], ["N", 0.0, 0.5, 0.5223], ["N", 0.1667, 0.8333, 0.5223], ["N", 0.0, 0.0, 0.5223], ["N", 0.1667, 0.3333, 0.5223], ["N", 0.3333, 0.6667, 0.5223], ["N", 0.3333, 0.1667, 0.5223], ["N", 0.5, 0.5, 0.5223], ["N", 0.6667, 0.8333, 0.5223], ["N", 0.5, 0.0, 0.5223], ["N", 0.6667, 0.3333, 0.5223], ["N", 0.8333, 0.6667, 0.5223], ["N", 0.8333, 0.1667, 0.5223], ["Ga", 0.0, 0.5, 0.4811], ["Ga", 0.1667, 0.8333, 0.4811], ["Ga", 0.0, 0.0, 0.4811], ["Ga", 0.1667, 0.3333, 0.4811], ["Ga", 0.3333, 0.6667, 0.4811], ["Ga", 0.3333, 0.1667, 0.4811], ["Ga", 0.5, 0.5, 0.4811], ["Ga", 0.6667, 0.8333, 0.4811], ["Ga", 0.5, 0.0, 0.4811], ["Ga", 0.6667, 0.3333, 0.4811], ["Ga", 0.8333, 0.6667, 0.4811], ["Ga", 0.8333, 0.1667, 0.4811], ["N", 0.1667, 0.6667, 0.4676], ["N", 0.3333, 1.0, 0.4676], ["N", 0.1667, 0.1667, 0.4676], ["N", 0.3333, 0.5, 0.4676], ["N", 0.5, 0.8333, 0.4676], ["N", 0.5, 0.3333, 0.4676], ["N", 0.6667, 0.6667, 0.4676], ["N", 0.8333, 1.0, 0.4676], ["N", 0.6667, 0.1667, 0.4676], ["N", 0.8333, 0.5, 0.4676], ["N", 0.0, 0.8333, 0.4676], ["N", 1.0, 0.3333, 0.4676], ["Ga", 0.1667, 0.6667, 0.4265], ["Ga", 0.3333, 1.0, 0.4265], ["Ga", 0.1667, 0.1667, 0.4265], ["Ga", 0.3333, 0.5, 0.4265], ["Ga", 0.5, 0.8333, 0.4265], ["Ga", 0.5, 0.3333, 0.4265], ["Ga", 0.6667, 0.6667, 0.4265], ["Ga", 0.8333, 1.0, 0.4265], ["Ga", 0.6667, 0.1667, 0.4265], ["Ga", 0.8333, 0.5, 0.4265], ["Ga", 0.0, 0.8333, 0.4265], ["Ga", 1.0, 0.3333, 0.4265], ["N", 0.0, 0.5, 0.413], ["N", 0.1667, 0.8333, 0.413], ["N", 0.0, 0.0, 0.413], ["N", 0.1667, 0.3333, 0.413], ["N", 0.3333, 0.6667, 0.413], ["N", 0.3333, 0.1667, 0.413], ["N", 0.5, 0.5, 0.413], ["N", 0.6667, 0.8333, 0.413], ["N", 0.5, 0.0, 0.413], ["N", 0.6667, 0.3333, 0.413], ["N", 0.8333, 0.6667, 0.413], ["N", 0.8333, 0.1667, 0.413], ["Ga", 0.0, 0.5, 0.3718], ["Ga", 0.1667, 0.8333, 0.3718], ["Ga", 0.0, 0.0, 0.3718], ["Ga", 0.1667, 0.3333, 0.3718], ["Ga", 0.3333, 0.6667, 0.3718], ["Ga", 0.3333, 0.1667, 0.3718], ["Ga", 0.5, 0.5, 0.3718], ["Ga", 0.6667, 0.8333, 0.3718], ["Ga", 0.5, 0.0, 0.3718], ["Ga", 0.6667, 0.3333, 0.3718], ["Ga", 0.8333, 0.6667, 0.3718], ["Ga", 0.8333, 0.1667, 0.3718], ["N", 0.1667, 0.6667, 0.3583], ["N", 0.3333, 1.0, 0.3583], ["N", 0.1667, 0.1667, 0.3583], ["N", 0.3333, 0.5, 0.3583], ["N", 0.5, 0.8333, 0.3583], ["N", 0.5, 0.3333, 0.3583], ["N", 0.6667, 0.6667, 0.3583], ["N", 0.8333, 1.0, 0.3583], ["N", 0.6667, 0.1667, 0.3583], ["N", 0.8333, 0.5, 0.3583], ["N", 0.0, 0.8333, 0.3583], ["N", 1.0, 0.3333, 0.3583], ["H", 0.3333, 1.0, 0.3369], ["H", 0.1667, 0.1667, 0.3369], ["H", 0.3333, 0.5, 0.3369], ["H", 0.5, 0.8333, 0.3369], ["H", 0.6667, 0.6667, 0.3369], ["H", 0.6667, 0.1667, 0.3369], ["H", 0.8333, 0.5, 0.3369], ["H", 0.0, 0.8333, 0.3369], ["H", 1.0, 0.3333, 0.3369], ["Ga", 0.9957, 0.4922, 1.0], ["Ga", 0.1803, 0.8316, 0.9968], ["Ga", 0.0089, 0.9943, 0.9997], ["Ga", 0.1653, 0.3285, 0.9986], ["Ga", 0.3315, 0.6602, 0.9996], ["Ga", 0.3343, 0.1683, 0.9978], ["Ga", 0.502, 0.4991, 0.006], ["Ga", 0.6627, 0.8378, 0.9978], ["Ga", 0.5019, 0.009, 0.9993], ["Ga", 0.671, 0.3344, 0.9982], ["Ga", 0.8397, 0.6665, 0.9983], ["Ga", 0.8374, 0.1655, 0.0114], ["N", 0.1649, 0.6583, 0.0131], ["N", 0.3357, 0.0046, 0.0133], ["N", 0.1677, 0.1663, 0.0135], ["N", 0.3325, 0.4943, 0.0138], ["N", 0.4965, 0.8344, 0.0127], ["N", 0.5043, 0.3331, 0.0133], ["N", 0.6697, 0.6714, 0.0118], ["N", 0.8367, 0.9953, 0.0133], ["N", 0.6708, 0.1695, 0.0148], ["N", 0.8336, 0.4993, 0.0136], ["N", 0.0082, 0.8279, 0.0128], ["N", 0.0049, 0.3328, 0.0153], ["Ga", 0.1663, 0.6666, 0.0539], ["Ga", 0.3324, 0.0002, 0.0538], ["Ga", 0.1673, 0.1669, 0.054], ["Ga", 0.3317, 0.4993, 0.055], ["Ga", 0.499, 0.8337, 0.0538], ["Ga", 0.5, 0.3311, 0.0547], ["Ga", 0.669, 0.6688, 0.0543], ["Ga", 0.8341, 0.9958, 0.0553], ["Ga", 0.6637, 0.167, 0.0557], ["Ga", 0.8334, 0.5001, 0.0541], ["Ga", 0.0022, 0.8319, 0.0537], ["Ga", 0.004, 0.337, 0.056], ["N", 0.0, 0.5, 0.0681], ["N", 0.1667, 0.8333, 0.0681], ["N", 0.0, 0.0, 0.0681], ["N", 0.1667, 0.3333, 0.0681], ["N", 0.3333, 0.6667, 0.0681], ["N", 0.3333, 0.1667, 0.0681], ["N", 0.5, 0.5, 0.0681], ["N", 0.6667, 0.8333, 0.0681], ["N", 0.5, 0.0, 0.0681], ["N", 0.6667, 0.3333, 0.0681], ["N", 0.8333, 0.6667, 0.0681], ["N", 0.8333, 0.1667, 0.0681], ["Ga", 0.0, 0.5, 0.1093], ["Ga", 0.1667, 0.8333, 0.1093], ["Ga", 0.0, 0.0, 0.1093], ["Ga", 0.1667, 0.3333, 0.1093], ["Ga", 0.3333, 0.6667, 0.1093], ["Ga", 0.3333, 0.1667, 0.1093], ["Ga", 0.5, 0.5, 0.1093], ["Ga", 0.6667, 0.8333, 0.1093], ["Ga", 0.5, 0.0, 0.1093], ["Ga", 0.6667, 0.3333, 0.1093], ["Ga", 0.8333, 0.6667, 0.1093], ["Ga", 0.8333, 0.1667, 0.1093], ["N", 0.1667, 0.6667, 0.1228], ["N", 0.3333, 1.0, 0.1228], ["N", 0.1667, 0.1667, 0.1228], ["N", 0.3333, 0.5, 0.1228], ["N", 0.5, 0.8333, 0.1228], ["N", 0.5, 0.3333, 0.1228], ["N", 0.6667, 0.6667, 0.1228], ["N", 0.8333, 1.0, 0.1228], ["N", 0.6667, 0.1667, 0.1228], ["N", 0.8333, 0.5, 0.1228], ["N", 0.0, 0.8333, 0.1228], ["N", 1.0, 0.3333, 0.1228], ["Ga", 0.1667, 0.6667, 0.164], ["Ga", 0.3333, 1.0, 0.164], ["Ga", 0.1667, 0.1667, 0.164], ["Ga", 0.3333, 0.5, 0.164], ["Ga", 0.5, 0.8333, 0.164], ["Ga", 0.5, 0.3333, 0.164], ["Ga", 0.6667, 0.6667, 0.164], ["Ga", 0.8333, 1.0, 0.164], ["Ga", 0.6667, 0.1667, 0.164], ["Ga", 0.8333, 0.5, 0.164], ["Ga", 0.0, 0.8333, 0.164], ["Ga", 1.0, 0.3333, 0.164], ["N", 0.0, 0.5, 0.1774], ["N", 0.1667, 0.8333, 0.1774], ["N", 0.0, 0.0, 0.1774], ["N", 0.1667, 0.3333, 0.1774], ["N", 0.3333, 0.6667, 0.1774], ["N", 0.3333, 0.1667, 0.1774], ["N", 0.5, 0.5, 0.1774], ["N", 0.6667, 0.8333, 0.1774], ["N", 0.5, 0.0, 0.1774], ["N", 0.6667, 0.3333, 0.1774], ["N", 0.8333, 0.6667, 0.1774], ["N", 0.8333, 0.1667, 0.1774], ["Ga", 0.0, 0.5, 0.2186], ["Ga", 0.1667, 0.8333, 0.2186], ["Ga", 0.0, 0.0, 0.2186], ["Ga", 0.1667, 0.3333, 0.2186], ["Ga", 0.3333, 0.6667, 0.2186], ["Ga", 0.3333, 0.1667, 0.2186], ["Ga", 0.5, 0.5, 0.2186], ["Ga", 0.6667, 0.8333, 0.2186], ["Ga", 0.5, 0.0, 0.2186], ["Ga", 0.6667, 0.3333, 0.2186], ["Ga", 0.8333, 0.6667, 0.2186], ["Ga", 0.8333, 0.1667, 0.2186], ["N", 0.1667, 0.6667, 0.2321], ["N", 0.3333, 1.0, 0.2321], ["N", 0.1667, 0.1667, 0.2321], ["N", 0.3333, 0.5, 0.2321], ["N", 0.5, 0.8333, 0.2321], ["N", 0.5, 0.3333, 0.2321], ["N", 0.6667, 0.6667, 0.2321], ["N", 0.8333, 1.0, 0.2321], ["N", 0.6667, 0.1667, 0.2321], ["N", 0.8333, 0.5, 0.2321], ["N", 0.0, 0.8333, 0.2321], ["N", 1.0, 0.3333, 0.2321], ["H", 0.3333, 1.0, 0.2535], ["H", 0.1667, 0.1667, 0.2535], ["H", 0.3333, 0.5, 0.2535], ["H", 0.5, 0.8333, 0.2535], ["H", 0.6667, 0.6667, 0.2535], ["H", 0.6667, 0.1667, 0.2535], ["H", 0.8333, 0.5, 0.2535], ["H", 0.0, 0.8333, 0.2535], ["H", 1.0, 0.3333, 0.2535], ["Tm", 0.6949, 0.8804, 0.7634], ["Tm", 0.7066, 0.8025, 0.829], ["O", 0.6664, 0.4952, 0.6778], ["O", 0.0424, 0.598, 0.9147], ["O", 0.1708, 0.8093, 0.8683], ["O", 0.9994, 0.2068, 0.7647], ["O", 0.233, 0.1156, 0.9018], ["O", 0.3277, 0.6682, 0.629], ["Tm", 0.6728, 0.6733, 0.6583], ["O", 0.0107, 0.7707, 0.7338], ["O", 0.6731, 0.0644, 0.7467], ["Sr", 0.1215, 0.2328, 0.8716], ["O", 0.3288, 0.38, 0.7598], ["Tm", 0.9926, 0.7193, 0.6541], ["O", 0.2999, 0.662, 0.8465], ["O", 0.1148, 0.9609, 0.7869], ["Tm", 0.395, 0.8834, 0.859], ["O", 0.7196, 0.0788, 0.6885], ["O", 0.7971, 0.2705, 0.8015], ["Tm", 0.7075, 0.2816, 0.7585], ["O", 0.1385, 0.3244, 0.9604], ["Tm", 0.5865, 0.0836, 0.8113], ["Tm", 0.9357, 0.5004, 0.8067], ["Tm", 0.9282, 0.7535, 0.7775], ["O", 0.9169, 0.4708, 0.8529], ["O", 0.3452, 0.8789, 0.7406], ["O", 0.5842, 0.8662, 0.8548], ["Sr", 0.5664, 0.478, 0.7868], ["O", 0.8231, 0.6732, 0.6273], ["O", 0.5909, 0.3609, 0.7365], ["Sr", 0.7965, 0.1524, 0.9465], ["O", 0.2482, 0.8257, 0.9621], ["O", 0.2267, 0.421, 0.6885], ["O", 0.8361, 0.6573, 0.9601], ["O", 0.8837, 0.1947, 0.8571], ["O", 0.6945, 0.116, 0.904], ["O", 0.1301, 0.2072, 0.8201], ["O", 0.7299, 0.7688, 0.8874], ["Tm", 0.7458, 0.2685, 0.8714], ["Tm", 0.3936, 0.3048, 0.7236], ["Sr", 0.3439, 0.6942, 0.7953], ["O", 0.9365, 0.6969, 0.8197], ["O", 0.6625, 0.3138, 0.6283], ["Tm", 0.4917, 0.8418, 0.648], ["O", 0.7338, 0.7384, 0.7861], ["Sr", 0.1445, 0.4476, 0.7421], ["O", 0.8777, 0.3477, 0.7262], ["O", 0.6738, 0.8406, 0.6286], ["O", 0.0062, 0.1204, 0.6875], ["O", 0.5519, 0.123, 0.8525], ["Sr", 0.7805, 0.5965, 0.8637], ["Tm", 0.1457, 0.1563, 0.9376], ["O", 0.1132, 0.5566, 0.7825], ["Tm", 0.021, 0.9505, 0.7114], ["Tm", 0.4491, 0.8428, 0.9449], ["O", 0.2364, 0.1048, 0.7384], ["Sr", 0.4982, 0.2001, 0.9256], ["O", 0.8106, 0.5155, 0.773], ["Tm", 0.5283, 0.9006, 0.7155], ["O", 0.1568, 0.3544, 0.6308], ["O", 0.7064, 0.9726, 0.8037], ["Tm", 0.1916, 0.249, 0.6642], ["O", 0.3455, 0.6336, 0.9617], ["O", 0.8769, 0.8242, 0.6753], ["Sr", 0.8201, 0.5378, 0.7176], ["O", 0.5068, 0.5116, 0.6299], ["Tm", 0.8696, 0.1496, 0.7242], ["O", 0.4777, 0.007, 0.6288], ["Tm", 0.9132, 0.1528, 0.8144], ["O", 0.4986, 0.7495, 0.7482], ["O", 0.9981, 0.5179, 0.6312], ["O", 0.537, 0.0453, 0.9619], ["Tm", 0.5203, 0.3495, 0.6492], ["O", 0.3741, 0.8684, 0.6816], ["Sr", 0.8136, 0.3048, 0.6611], ["O", 0.8977, 0.9684, 0.8437], ["O", 0.0577, 0.6018, 0.6849], ["O", 0.5078, 0.1797, 0.7827], ["O", 0.378, 0.8202, 0.9042], ["O", 0.5968, 0.7987, 0.6813], ["Tm", 0.779, 0.9955, 0.8804], ["O", 0.1978, 0.4606, 0.8962], ["Tm", 0.1175, 0.5908, 0.8723], ["Tm", 0.8408, 0.4989, 0.9366], ["O", 0.3713, 0.916, 0.8094], ["O", 0.1438, 0.9019, 0.6825], ["O", 0.8464, 0.1441, 0.6313], ["O", 0.3132, 0.1768, 0.6289], ["O", 0.1604, 0.8535, 0.6279], ["Tm", 0.1868, 0.7826, 0.7104], ["O", 0.5809, 0.5784, 0.8361], ["O", 0.3345, 0.1955, 0.9606], ["O", 0.8528, 0.9443, 0.7334], ["O", 0.9694, 0.4424, 0.9626], ["O", 0.7098, 0.4065, 0.9001], ["Tm", 0.1595, 0.5097, 0.9374], ["O", 0.6798, 0.3326, 0.9605], ["O", 0.9408, 0.0822, 0.9141], ["O", 0.0222, 0.9791, 0.9621], ["Sr", 0.1702, 0.8613, 0.9166], ["Tm", 0.1672, 0.1835, 0.7768], ["Tm", 0.316, 0.9972, 0.7708], ["O", 0.6591, 0.8717, 0.96], ["Sr", 0.8179, 0.832, 0.934], ["O", 0.3627, 0.2185, 0.6809], ["Tm", 0.3165, 0.0105, 0.6553], ["Sr", 0.1018, 0.9364, 0.8371], ["Tm", 0.8124, 0.9893, 0.6636], ["Tm", 0.1708, 0.528, 0.6561], ["Sr", 0.4586, 0.6255, 0.8753]]}, "definitions": "The barrier for holes is the channel's valence edge less the insulator's, and that for electrons is the insulator's conduction edge less the channel's. By our own rule, the glass's valence edge passes over one filled level for every 20 anions, which in oxides usually puts it 0.2 to 0.7 eV under the highest, and with nitrogen can put it further. Its conduction edge passes over up to as many empty levels that are spread over fewer than ten atoms.", "notes_on_the_results": {"known_limit": "Against 12 measured cases on GaN and SiC, ten of this method's conduction edges were within about 0.8 eV, as often high as low. MgO's was about 3 eV too low, and that of an oxide of Al and Ti 1.5 eV too high. So a change in the barrier for electrons between insulators was no better than predicting none. Where our DFT code holds a lanthanide's 4f shell in the core, it uses pslibrary's PAW files with an added f projector. That projector was set by agreement with VASP, so a repeat in VASP isn't wholly independent. "}, "run_times": ["r²SCAN and HSE06 on the channel's crystal in our DFT code (4 atoms): 11 s on 16 vCPUs (Intel Xeon).", "melt, quench and vibrations of the glass with PET-MAD, 6 runs (101 atoms): 1,858 to 2,205 s each on 4 vCPUs (AMD EPYC).", "r²SCAN relaxation of the glass in our DFT code, 6 runs (101 atoms): 130 to 742 s each on 16 vCPUs (AMD EPYC, Intel Xeon).", "levels of the glass in our DFT code, once with HSE06 and twice with dielectric-dependent PBE0, 6 runs (101 atoms): 236 to 403 s each on 16 vCPUs (AMD EPYC, Intel Xeon).", "melt and quench of the insulator on the channel with PET-MAD, 10 runs (278 atoms): 1,214 to 5,338 s each on 16 vCPUs (AMD EPYC, Intel Xeon).", "r²SCAN relaxation of the stack in our DFT code, 10 runs (368 atoms): 481 to 932 s each on 16 vCPUs (AMD EPYC, Intel Xeon)."]}